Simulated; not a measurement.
{"formula": "Cu3O2(AsF6)", "space_group": "C2/m", "property": "relaxed structure and formation energy", "method": {"name": "r²SCAN+U+rVV10 (U = 3 eV on Cu)", "program": "dft", "known_error": "On oxides, oxysalts and halides of mono- and divalent Cu in our tests, each left out of the fit of its elements' energies, it missed measured formation enthalpies by 0.02 eV per atom on average. Its competing phases and elements may have used any of our builds. Put on one zero, their energies agreed within 0.13 meV per atom in nine of ten, but about one magnetic run in fifty ended in another state."}, "notes": ["A learned potential took the relaxation's first steps, and DFT finished it. No distortion of lower symmetry was looked for, except any that an order of spins or orbitals brings, so the crystal may be unstable against one.", "The hull is built from a list of measured and predicted phases of these elements, in the same method. Most of those were relaxed by a learned potential and then loosely by DFT, which in a few left the potential's cell as it was.", "The energies of the metals with a U, and of O₂, F₂ and Cl₂, each have a shift that is fitted to measured formation enthalpies.", "A label such as Cu1 counts that element's sites, in the structure's order.", "Our list of phases has no other structure of this formula, so none was compared.", "r²SCAN+U+rVV10 can choose the wrong magnetic order, or give one to a crystal that really has none."], "caution": "Some of these results are doubtful; see the notes after them.", "structure": {"cell": {"a": 10.271, "b": 6.162, "c": 4.99, "beta": 90.27}, "sites": [["Cu", "2a", 0, 0, 0], ["Cu", "4e", 0.25, 0.25, 0], ["As", "2d", 0, 0.5, 0.5], ["O", "4i", 0.1691, 0, 0.9045], ["F", "4i", 0.4034, 0, 0.207], ["F", "8j", 0.099, 0.2997, 0.3636]], "relaxed_in": "r²SCAN+U+rVV10 (U = 3 eV on Cu)", "before_relaxation": {"source": "a calculated one from the Alexandria database", "space_group": "C2/m", "cell": {"a": 10.823, "b": 6.163, "c": 5.391, "beta": 93.84}, "sites": [["Cu", "2a", 0, 0, 0], ["Cu", "4e", 0.25, 0.25, 0], ["As", "2d", 0, 0.5, 0.5], ["O", "4i", 0.1634, 0, 0.9671], ["F", "4i", 0.4153, 0, 0.2026], ["F", "8j", 0.0997, 0.2963, 0.3943]]}}, "values": {"formation_energy_eV_per_atom": -1.538, "energy_above_hull_meV_per_atom": 216, "band_gap_eV": 0.0, "states_at_fermi_level_per_eV_per_atom": 0.05, "unenhanced_sommerfeld_coefficient_mJ_per_K2_per_mol_of_atoms": 0.12, "density_g_per_cm3": 4.33, "volume_Å3_per_atom": 13.16, "magnetic_order": "ferromagnetic", "kind_of_order_is_decided_in_this_method": false, "net_moment_μB_per_formula_unit": 2.0, "dimensions_of_bonding": 3, "is_polar": false, "nearest_neighbours_Å": {"As–F": 1.74, "Cu–O": 1.8}, "neighbours": {"Cu1": "2 O at 1.80 Å (180° apart)", "Cu2": "2 O at 1.81 Å (180° apart) and 4 F (2 at 2.41 and 2 at 2.43 Å)", "As": "6 F (4 at 1.74 and 2 at 1.76 Å) [AsF₆ octahedron]", "O": "3 Cu (1 at 1.80 and 2 at 1.81 Å)", "F1": "1 As at 1.76 Å and 2 Cu at 2.43 Å", "F2": "1 As at 1.74 Å and 1 Cu at 2.41 Å (As–F–Cu 140°)"}, "shortest_distances_of_other_pairs_Å": {"Cu–Cu": 2.99}, "lowest_mixture_of_other_formulas": [{"formula": "CuF2", "space_group": "P2_1/c", "share_of_atoms": 0.562, "formation_energy_eV_per_atom": -1.88, "structure_is_from": "the Materials Project"}, {"formula": "Cu3(AsO4)2", "space_group": "P2_1/c", "share_of_atoms": 0.271, "formation_energy_eV_per_atom": -1.171, "structure_is_from": "the Materials Project"}, {"formula": "AsF3", "space_group": "Pna2_1", "share_of_atoms": 0.167, "formation_energy_eV_per_atom": -2.274, "structure_is_from": "the Materials Project"}], "energy_above_that_mixture_meV_per_atom": 216}, "notes_on_the_results": {"notes": ["The states at the Fermi level are averaged over about 0.1 eV. Its bands overlap so little that this average may be what gives it most of them, so they and the Sommerfeld coefficient are only rough.", "Through its 2 O, Cu1 shares corners with 4 Cu (Cu–O–Cu 112°). Through its 2 O and 4 F, Cu2 shares edges with 2 Cu, and corners with 2 Cu (Cu–O–Cu 112°) and 4 As. Through its 6 F, As shares corners with 8 Cu.", "The crystal's strongest bonds, judged by their lengths, formed layers before its relaxation, and now form a three-dimensional network. A bond that joins them, Cu–F, has shortened from 2.78 to 2.41 Å.", "The formation energy is relative to Cu's fitted energy, grey As, O₂'s fitted energy and F₂'s fitted energy.", "The magnetic order is undecided, since the lowest states are too close to rank with confidence.", "The gap depends on the order: in r²SCAN+U+rVV10 and on the same k-points, another state, with opposed spins and no net moment, has a gap that is 0.12 eV wider.", "Occupations of the d shells' natural orbitals, out of 1 for each spin, with U = 3 eV on Cu: Cu1, majority 1.00 × 4, 0.92 and minority 1.00 × 2, 0.96, 0.95, 0.75; Cu2, majority 1.00 × 3, 0.99, 0.96 and minority 1.00 × 3, 0.98, 0.43.", "The electrons with a U may settle in several states, and this is the lowest that a search found in this cell.", "Any gap is under 0.05 eV, as the valence and conduction bands touch or nearly do.", "The crystal comes out as a metal with its U, which suits insulators: a U favours moments, and an order of charges or orbitals that would open a gap can be missed."]}, "run_times": {"relaxation_and_ground_state": ["The learned potential PET-MAD, first guess at the structure, which DFT may not use (12 atoms): 16 s on 4 vCPUs (Intel Xeon).", "r²SCAN+U+rVV10 single point, 5 runs (12 atoms): from 11 s (30 k-points, spin-polarised, light settings) to 22 s (50 k-points, spin-polarised) on 4 vCPUs (AMD EPYC), summing to 78 s.", "r²SCAN+U+rVV10 single point, 19 runs (spin-polarised, light settings): from 8 s (12 atoms, 162 k-points) to 33 s (24 atoms, 96 k-points) on 16 vCPUs (AMD EPYC), summing to 4.6 min.", "r²SCAN+U+rVV10 search for the lowest filling of the orbitals, 2 runs (12 atoms, 18 k-points, spin-polarised, light settings): 26 to 73 s each on 4 vCPUs (AMD EPYC).", "r²SCAN+U+rVV10 relaxation, 6 runs (spin-polarised): from 31 s (12 atoms, 576 k-points, 2 steps) to 65 s (24 atoms, 108 k-points, 10 steps) on 16 vCPUs (AMD EPYC), summing to 4.9 min.", "r²SCAN+U+rVV10 single point with band energies, 4 runs (12 atoms, 576 k-points, spin-polarised): from 21 s (bands at 14 k-points) to 31 s (bands at 206 k-points) on 16 vCPUs (AMD EPYC), summing to 1.7 min.", "Together these used 3.2 vCPU-hours."]}}